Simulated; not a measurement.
{"formula": "Cs2ThCl4F2", "space_group": "C2/m", "property": "orbital make-up of the electronic states", "method": {"name": "r²SCAN+rVV10, with Löwdin's projections of the states", "program": "our DFT code", "known_error": "In our tests on 61 crystals, our DFT code and VASP agreed within 0.05 eV on a centre and 1 point on a share nine times in ten, but another choice of orbitals often changes a share by 10 to 60% of itself, and typically moves a centre by 0.1 eV, or by 0.3 for an early metal's d and 0.7 for a metal's p."}, "notes": ["Our DFT code projects the states on free atoms' orbitals, made orthogonal by Löwdin's method, and our own script averages over energy, so counts and shares are approximate.", "A shell's centre is the mean energy of the middle 80% of its filled states, over all its element's atoms, and its marks are the means around their 10% and 90% points. Its count includes its share of the bonds, so a formally empty shell has one too.", "What a shell has below the lowest energy that is counted, as in the 2s bands of N, O and F, is left out, so its count can be short.", "Energies are from the valence-band top, and states are counted down to −12 eV, or −17 for Cs 5p. A shell may have gaps between its marks, so its centre is a mean and needn't be a level. Weight in a distant band can pull a mark far out, and the centre too.", "The shares of the highest filled and the lowest empty state are means over any states that are degenerate with them. Those within 0.3 eV can differ, since a flatter band nearby can outweigh that state.", "In reality the 5f states of Th are much changed by spin–orbit coupling and by correlation, which are left out, so their figures are only a rough guide.", "The rest of the states lies in shells that aren't named, such as most elements' outer s, or in no orbital, as between the atoms. Most metals' empty p shells aren't projected on, so their neighbours' counts and shares take in part of that weight.", "The empty d shell of Cs isn't projected on, so the other atoms' shares take in part of that weight.", "The d shell of Th is wide enough to take in part of the neighbours' states, so its weight in the filled states can be too high.", "The f shell of Th is empty in the free atom, so its count is mixed in from other states, and its weight in the filled states depends much on the projection.", "r²SCAN puts the empty f levels of Th too low, so their share of the lowest empty states can be too high.", "These states are calculated without spin–orbit coupling, which would split Cs 5p, Th 5f and Th 6d.", "The remaining notes are on the crystal's structure and ground state.", "The gap of a halide in r²SCAN+rVV10 is typically 25 to 35% too narrow, by our tests."], "values": {"filled_shells": {"Cs 5p": {"electrons_per_atom": 6.0, "centre_eV": -5.5, "lower_mark_eV": -5.6, "upper_mark_eV": -5.0}, "Th 6d": {"electrons_per_atom": 1.4, "centre_eV": -2.08, "lower_mark_eV": -3.3, "upper_mark_eV": -0.8}, "Th 5f": {"electrons_per_atom": 0.6, "centre_eV": -1.42, "lower_mark_eV": -2.5, "upper_mark_eV": -0.3}, "Cl 3p": {"electrons_per_atom": 5.5, "centre_eV": -0.71, "lower_mark_eV": -1.7, "upper_mark_eV": -0.2}, "F 2p": {"electrons_per_atom": 5.4, "centre_eV": -2.61, "lower_mark_eV": -3.4, "upper_mark_eV": -1.7}}, "shares_within_0.3_eV_of_the_valence_band_top_percent": {"Cl 3p": 95, "F 2p": 1, "Th 6d": 1, "Th 5f": 1, "the rest": 2}, "shares_within_0.3_eV_of_the_conduction_band_bottom_percent": {"Th 5f": 89, "Th 6d": 4, "Cl 3p": 3, "the rest": 4}, "shares_of_the_highest_filled_state_percent": {"Cl 3p": 97, "Th 5f": 3}, "shares_of_the_lowest_empty_state_percent": {"Th 5f": 67, "Th 6d": 20, "Cl 3p": 3, "the rest": 10}}, "structure": {"cell": {"a": 12.015, "b": 7.74, "c": 5.846, "beta": 100.33}, "sites": [["Cs", "4i", 0.3356, 0, 0.6788], ["Th", "2a", 0, 0, 0], ["Cl", "8j", 0.1032, 0.2556, 0.7923], ["F", "4i", 0.1416, 0, 0.2833]], "relaxed_in": "r²SCAN+rVV10", "starting_structure": "a calculated one, made by putting other elements into a structure from the Materials Project or the Crystallography Open Database and relaxing it with the learned potential PET-OMat"}, "ground_state": {"method": "r²SCAN+rVV10", "program": "our DFT code", "energy_above_hull_meV_per_atom": 63, "magnetic_order": "none"}, "notes_on_the_results": {"notes": ["The highest energy at which Cs 5p holds most of the states is −5.34 eV, and the next band begins 1.85 eV above that."]}, "run_times": {"this_property": ["Our DFT code, r²SCAN+rVV10 single point with density of states (9 atoms, 80 k-points, 810-point k-mesh for the density of states): 34 s on 16 vCPUs (Intel Xeon)."]}}